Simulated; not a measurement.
{"formula": "Au3In2Bi2", "space_group": "C2/m", "property": "electric field gradients and quadrupole couplings", "method": {"name": "r²SCAN+rVV10", "program": "dft", "known_error": "These runs use's own PAW data, which differ from the ground state's."}, "notes": ["Spin–orbit coupling is left out, which can move the gradients at and beside Au, In and Bi. In our tests it moved some heavy elements' by next to nothing, and Bi's in Bi₂Se₃ by over half."], "caution": "Some of these results are doubtful; see the notes after them.", "values": {"sites": {"Au1": {"Vzz_1e21_V_per_m2": -10.1, "asymmetry": 0.83, "isotope": "197Au", "quadrupole_coupling_size_MHz": 134, "highest_NQR_line_MHz": 74.1}, "Au2": {"Vzz_1e21_V_per_m2": 13.3, "asymmetry": 0.83, "isotope": "197Au", "quadrupole_coupling_size_MHz": 176, "highest_NQR_line_MHz": 97.4}, "In": {"Vzz_1e21_V_per_m2": -5.03, "asymmetry": 0.43, "isotope": "115In", "quadrupole_coupling_size_MHz": 93.9, "highest_NQR_line_MHz": 15.4}, "Bi": {"Vzz_1e21_V_per_m2": 17.0, "asymmetry": 0.03, "Vzz_axis": "at 66° to its shortest bond (to Au)", "isotope": "209Bi", "quadrupole_coupling_size_MHz": 174, "highest_NQR_line_MHz": 28.9}}}, "structure": {"cell": {"a": 14.245, "b": 4.186, "c": 5.78, "beta": 91.75}, "sites": [["Au", "2a", 0, 0, 0], ["Au", "4i", 0.254, 0, 0.8385], ["In", "4i", 0.4001, 0, 0.204], ["Bi", "4i", 0.1387, 0, 0.3669]], "relaxed_in": "r²SCAN+rVV10", "starting_structure": "a calculated one from the Alexandria database"}, "ground_state": {"method": "r²SCAN+rVV10", "program": "dft", "energy_above_hull_meV_per_atom": 108, "magnetic_order": "none"}, "notes_on_the_results": {"notes": ["The gradients are for atoms at rest. Vzz is the tensor's principal value of largest size. A coupling is the size of eQVzz/h, for the isotope's tabulated quadrupole moment Q (Stone, IAEA, INDC(NDS)-0833, 2021, and for Bi arXiv:2503.19488). A site's number counts its element's sites in the structure's order.", "By Löwdin's projections in the DFT code, Bi's p orbital along the axis of Vzz holds 1.00 electrons, and the two across it 1.07 each on average. These counts move charge from anions to cations, so they compare only between sites with like neighbours, and to about 0.03 electron. In our tests an imbalance of under 0.2 electron followed the gradient poorly.", "The gradient at Au1 and Au2 is less sure than the known error says. Those of linear gold(I) were 11 to 38% too small, and those of square-planar gold(III) up to 1.9 mm/s off, most of all where the measured one is near zero.", "At Au1, Au2 and In, a coarser mesh of k-points may change the gradient by up to a quarter, or by 0.04 × 10²¹ V/m² where it is small.", "Where the asymmetry is near 1, Vzz's sign and axis say little.", "The remaining notes are on the crystal's structure and ground state.", "Started from a learned potential's guess instead, DFT relaxes the crystal into another form, with space group C2/m and 25.19 Å³ per atom, which is 4 meV per atom lower."]}, "run_times": {"this_property": ["r²SCAN+rVV10 single point with electric field gradients (7 atoms, 2,240 k-points): 40 s on 16 vCPUs (Intel Xeon).", "r²SCAN+rVV10 single point with electric field gradients on a coarser k-mesh as a check (7 atoms, 1,152 k-points): 39 s on 4 vCPUs (Intel Xeon).", "r²SCAN+rVV10 single point (7 atoms, 560 k-points): 15 s on 16 vCPUs (AMD EPYC).", "Together these used 17 vCPU-minutes."]}}